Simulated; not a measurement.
{"formula": "La2MoO6", "space_group": "I4_1/acd", "property": "point defect", "of": {"defect": "interstitial La"}, "method": {"name": "HSE06 supercell at one k-point, with the atoms held where r²SCAN left them after a search in PBEsol, and corrected for its size", "program": "VASP 6.6.1, with our DFT code for the band gap and the permittivities, and pydefect 0.10.1 for the correction", "known_error": "This sort of defect wasn't checked systematically, but donors' levels deeper than 0.1 eV were 0.3 eV from measured ones on average, and anion vacancies' 0.5 eV."}, "notes": ["Charges from +3 to −1 were calculated, in a supercell of 144 atoms whose images lie 11.6 Å apart. There, at one mean-value k-point, away from Γ, VASP relaxed 13 defect structures with PBEsol, and then, with r²SCAN, the best at each charge that the defect held. A relaxation stops, often at its first step in the second functional, once it is predicted to gain under 4 meV more in the first or 8 meV in the second, and that gain is counted. One that runs out of steps may have up to 50 meV left. The size correction (after Kumagai and Oba) uses a static permittivity of 13.6 to 15.5 by axis.", "VASP then ran HSE06 on five of the defect's structures and on the perfect cell, with the atoms held. Those are the states that were stable in r²SCAN or might become so, with any other spin that lay lowest in PBEsol but that neither of the two could hold, and the hybrid hasn't tested any other charge. The valence-band top is the perfect cell's highest level, moved by r²SCAN's step from its k-point to the true top, and the gap of 4.0 eV is HSE06's by our DFT code.", "Only its likeliest places were calculated, so a lower one may have been missed.", "The remaining notes are on the crystal's structure and ground state.", "In a wide-gap oxide of Ti, V, Nb, Ta, Mo or W, the gap in r²SCAN is typically 0 to 15% below the measured edge of absorption, by our tests."], "caution": "Some of these results are doubtful; see the notes after them.", "structure": {"origin_choice": 2, "cell": {"a": 5.8, "c": 32.116}, "sites": [["La", "16d", 0, 0.25, 0.0385], ["Mo", "8a", 0, 0.25, 0.375], ["O", "16e", 0.2439, 0, 0.25], ["O", "32g", 0.1667, 0.0816, 0.8398]], "relaxed_in": "r²SCAN", "starting_structure": "a calculated one from the Materials Project"}, "values": {"stable_charges": null, "transition_levels": null}, "ground_state": {"method": "r²SCAN", "program": "our DFT code", "energy_above_hull_meV_per_atom": 0, "magnetic_order": "none"}, "notes_on_the_results": {"notes": ["Its levels in HSE06 aren't settled, since not every run finished soundly.", "Counting from the valence-band top, the study from r²SCAN's energies, in the same gap, has (+3/+2) at 2.53 eV; (+2/+1) at 2.77 eV; (+1/0) at 3.05 eV.", "These further numbers aren't settled. HSE06 has only a state at a charge of +3, and so no level."]}, "run_times": {"this_property": ["Our DFT code, r²SCAN single point (36 atoms, 25 k-points): 23 s on 4 vCPUs (AMD EPYC).", "Our DFT code, HSE06 single point with band energies (36 atoms, 25 k-points, bands at 3 k-points): 5.9 min on 16 vCPUs (AMD EPYC).", "Our DFT code, r²SCAN single point with band energies (36 atoms, 49 k-points, bands at 4 k-points): 15 s on 16 vCPUs (AMD EPYC).", "Our DFT code, r²SCAN DFPT Γ-point phonons, permittivity and Born charges with their ground state (36 atoms, 25 k-points, further k-points of its own for the field's response): 2.3 min on 16 vCPUs (AMD EPYC).", "pydefect, finite-size charge corrections, 16 runs: 2 to 4 s each on 4 vCPUs, summing to 46 s.", "Its runs, timed or not, include those on the perfect crystal, and the semilocal search for the defect's structures."]}}